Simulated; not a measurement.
{"formula": "MoMnGaC", "space_group": "P6_3mc", "property": "Bader charges", "method": {"name": "r²SCAN, with Bader's analysis of the density", "program": "our DFT code", "known_error": "In our tests on over 100 crystals, our DFT code's and VASP's mean charges of an element differed by 0.01 e in the median, and by about 0.3 e at most, in perchlorates, where our DFT code's match a calculation with all the electrons."}, "notes": ["A Bader charge is not an oxidation state: in a salt it's usually smaller, and in an alloy it also counts how the atoms share the space.", "Our own script averages the atoms' charges, and gives any maximum of the density on a bond between two like atoms of a non-metal or metalloid to those atoms.", "Electrons between the atoms, as in an electride, count as an atom's unless the density has a maximum there.", "The remaining notes are on the crystal's structure and ground state.", "r²SCAN can give a metal moments that are too large, or that the real one lacks, and can choose the wrong order."], "values": {"mean_charges_e": {"Mo": 0.82, "Mn": 0.83, "Ga": -0.24, "C": -1.42}, "mean_basin_volumes_Å3": {"Mo": 13.6, "Mn": 10.0, "Ga": 16.2, "C": 9.4}}, "structure": {"cell": {"a": 2.993, "c": 12.676}, "sites": [["Mo", "2b", "1/3", "2/3", 0], ["Mn", "2b", "1/3", "2/3", 0.3254], ["Ga", "2b", "1/3", "2/3", 0.6673], ["C", "2a", 0, 0, 0.4042]], "relaxed_in": "r²SCAN", "starting_structure": "a calculated one from the Open Quantum Materials Database"}, "ground_state": {"method": "r²SCAN", "program": "our DFT code", "energy_above_hull_meV_per_atom": 54, "magnetic_order": "ferromagnetic"}, "run_times": {"this_property": ["Our DFT code, r²SCAN single point with Bader charges (8 atoms, 1,156 k-points, spin-polarised): 2.6 min on 4 vCPUs (Intel Xeon)."]}}